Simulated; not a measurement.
{"formula": "K2MnPO3F4", "space_group": "P2_1/c", "property": "effective masses", "method": {"name": "r²SCAN+U without spin–orbit coupling or phonons, as the bare bands' conductivity masses, averaged over each edge's carriers at 300 K", "program": "The DFT code and BoltzTraP2 26.3.1"}, "notes": ["A carrier's mass is the harmonic mean over directions.", "The distance to the next band is the least at one k-point, among the states within 0.1 eV of the edge.", "The moments are held in their order, which a real crystal may have lost at 300 K. Another order, even of nearly the same energy, can halve or double a heavy mass.", "Values are capped at 50 mₑ. A heavier mass is only rough, and the interpolation's noise can make it far too light.", "These masses can depend strongly on the U, and with the same U two codes differed by a quarter in one of our tests. Real carriers in such a crystal may hop as small polarons, which are left out.", "Coordinates of k are in the reciprocal axes of the conventional cell.", "The remaining notes are on the crystal's structure and ground state.", "In our tests on five chlorides and bromides, the gap in r²SCAN with a U was up to 1.5 eV too narrow. We have tested no fluoride, whose gap may be several eV too narrow.", "r²SCAN+U can choose the wrong magnetic order, or give one to a crystal that really has none."], "caution": "Some of these results are doubtful; see the notes after them.", "values": {"electron_mass_mₑ": "over 50", "electron_masses_by_direction_mₑ": {"along a": 38, "along b": "over 50", "normal to the ab plane": "over 50"}, "electron_density_of_states_mass_mₑ": 16, "effective_density_of_conduction_states_at_300_K_per_cm3": 1.6e+21, "conduction_bottom_at": "zone-boundary point k = (0.5, 0, 0)", "distance_to_the_next_conduction_band_of_its_spin_eV": 0.15, "hole_mass_mₑ": 8.9, "hole_masses_by_direction_mₑ": {"along b": 3.0, "at 6° from a": "over 50", "at 6° from the normal to the ab plane": "over 50"}, "hole_density_of_states_mass_mₑ": 10, "effective_density_of_valence_states_at_300_K_per_cm3": 8.1e+20, "valence_top_at": "zone-boundary point k = (0.5, 0.5, 0)", "distance_to_the_next_valence_band_of_its_spin_eV": 0.07}, "structure": {"cell": {"a": 6.78, "b": 7.499, "c": 13.894, "beta": 104.52}, "sites": [["K", "4e", 0.1038, 0.3405, 0.2538], ["K", "4e", 0.4897, 0.251, 0.558], ["Mn", "2a", 0, 0, 0], ["Mn", "2c", 0, 0, 0.5], ["P", "4e", 0.2911, 0.7393, 0.154], ["O", "4e", 0.1468, 0.6026, 0.6259], ["O", "4e", 0.2675, 0.5997, 0.0715], ["O", "4e", 0.3015, 0.6721, 0.2557], ["F", "4e", 0.1134, 0.0558, 0.3964], ["F", "4e", 0.0943, 0.254, 0.0667], ["F", "4e", 0.2332, 0.5026, 0.4546], ["F", "4e", 0.4917, 0.1809, 0.8463]], "relaxed_in": "r²SCAN+U (U = 1.7 eV on Mn)", "starting_structure": "a measured one from the Crystallography Open Database"}, "ground_state": {"method": "r²SCAN+U", "program": "dft", "energy_above_hull_meV_per_atom": 0, "magnetic_order": "antiferromagnetic"}, "notes_on_the_results": {"notes": ["The conduction band comes within 0.02 eV of its bottom at the zone-boundary point k = (0.5, 0.5, 0) too.", "Electrons, whose edge lies at the zone-boundary point k = (0.5, 0, 0): 38.5 mₑ along a, 6500 along b and 7800 normal to the ab plane, with a harmonic mean of 110. Their band comes within 0.02 eV of that edge at the zone-boundary point k = (0.5, 0.5, 0), where the gap counts as direct. Their density-of-states mass, with all bands and valleys, is 16.1 mₑ. At the edge's own wavevector, the next band of its spin lies 0.20 eV higher. Among the states within 0.1 eV of the edge, that vertical distance falls to about 0.15 eV.", "Holes, whose edge lies at the zone-boundary point k = (0.5, 0.5, 0): 2.96 mₑ along b, 2200 at 6° from a and 18000 at 6° from the normal to the ab plane, with a harmonic mean of 8.87. Their density-of-states mass, with all bands and valleys, is 10.2 mₑ. At the edge's own wavevector, the next band of its spin lies 0.07 eV lower. Among the states within 0.1 eV of the edge, that vertical distance is no smaller.", "The gap of these bands, 2.00 eV, is well under HSE06's, 3.74, but HSE06 can overstate the gaps of such compounds, so either may be the nearer.", "The remaining notes are on the crystal's structure and ground state.", "The crystal's relaxation moved far from the starting structure."], "on_the_method": {"known_error": "We have no test on magnets or on bands as narrow as its electrons' and holes', whose masses depend strongly on the functional and the U, and whose real carriers often hop as small polarons."}}, "run_times": {"this_property": ["r²SCAN+U single point with band energies, 4 runs (44 atoms, 75 k-points, spin-polarised): from 56 s (bands at 37 k-points) to 4.3 min (bands at 320 k-points) on 16 vCPUs (AMD EPYC), summing to 13 min.", "BoltzTraP2, band interpolation and Boltzmann transport (44 atoms, 8 bands, 172 irreducible k-points): 4 s on 4 vCPUs (AMD EPYC).", "Together these used 3.4 vCPU-hours."]}}